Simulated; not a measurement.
{"formula": "PaI4", "space_group": "C2/c", "property": "Bader charges", "method": {"name": "r²SCAN+rVV10, with Bader's analysis of the density", "program": "our DFT code", "known_error": "In our tests on over 100 crystals, our DFT code's and VASP's mean charges of an element differed by 0.01 e in the median, and by about 0.3 e at most, in perchlorates, where our DFT code's match a calculation with all the electrons."}, "notes": ["A Bader charge is not an oxidation state: in a salt it's usually smaller, and in an alloy it also counts how the atoms share the space.", "Our own script averages the atoms' charges, and gives any maximum of the density on a bond between two like atoms of a non-metal or metalloid to those atoms.", "The values leave out spin–orbit coupling.", "The remaining notes are on the crystal's structure and ground state.", "Few compounds of Pa have been made, so a missing competing phase is likelier than usual.", "A partly filled 5f shell has several states in r²SCAN, and a calculation can end in one that is up to 0.1 eV per atom above the lowest, with another gap and another ranking of the magnetic orders.", "r²SCAN puts the filled 5f levels of protactinium too high and the empty ones too low, so the real gap may be much wider than r²SCAN's, as it was by 1.5 to 2 eV in our tests of three dioxides.", "With spin–orbit coupling a gap in r²SCAN+rVV10 is usually too narrow, so it needn't be nearer the real one than the gap without.", "r²SCAN+rVV10 can choose the wrong magnetic order, or give one to a crystal that really has none."], "caution": "The crystal's structure or ground state is in some doubt; see the notes after the results.", "values": {"mean_charges_e": {"Pa": 2.08, "I": -0.52}, "mean_basin_volumes_Å3": {"Pa": 22.7, "I": 50.3}}, "structure": {"cell": {"a": 14.032, "b": 8.509, "c": 7.542, "beta": 90.16}, "sites": [["Pa", "4e", 0, 0.1552, 0.25], ["I", "8f", 0.1229, 0.1205, 0.9139], ["I", "8f", 0.1321, 0.3798, 0.4041]], "relaxed_in": "r²SCAN+rVV10", "starting_structure": "a guess, made by putting other elements into another crystal's structure, and relaxing or resizing it with learned potentials"}, "ground_state": {"method": "r²SCAN+rVV10", "program": "our DFT code", "energy_above_hull_meV_per_atom": 14, "magnetic_order": "antiferromagnetic"}, "notes_on_the_results": {"notes": ["The remaining notes are on the crystal's structure and ground state.", "The crystal lies 14 meV per atom above another structure of this formula, one built by analogy with a form of ThI₄, in space group P2_1/c.", "The ground state's moments on protactinium are the spins alone, without the orbital moments that spin–orbit coupling brings. The real moments on protactinium, and their order, may be quite different, or they may vanish."]}, "run_times": {"this_property": ["Our DFT code, r²SCAN+rVV10 single point with Bader charges (10 atoms, 90 k-points, spin-polarised): 1.9 min on 16 vCPUs (Intel Xeon)."]}}